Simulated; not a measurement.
{"formula": "Sc2CSe", "space_group": "R-3m", "property": "plasma frequency and Fermi velocity", "method": {"name": "r²SCAN", "program": "The DFT code and BoltzTraP2 26.3.1", "known_error": "In our tests on 28 metals, its plasma frequencies missed the measured ones by 13% in the median and were mostly too high, most of all in the magnets Fe and FeSn, at 1.7 and 2.6 times the measured."}, "notes": ["BoltzTraP2 interpolated the bands from 826 irreducible k-points. The sums over the Fermi surface are at 300 K, without spin–orbit coupling. The plasma frequency is Drude's, unscreened. All electrons are taken to have one mean free path λ, which isn't calculated. Correlations that make electrons heavier are left out."], "caution": "Some of these results are doubtful; see the notes after them.", "structure": {"cell": {"a": 3.509, "c": 18.384}, "sites": [["Sc", "6c", 0, 0, 0.2675], ["C", "3a", 0, 0, 0], ["Se", "3b", 0, 0, 0.5]], "relaxed_in": "r²SCAN", "starting_structure": "a calculated one from the Alexandria database"}, "values": {"plasma_frequency_eV": 1.23, "rms_fermi_velocity_1e5_m_per_s": 4.31, "resistivity_times_mean_free_path_1e-16_ohm_m2": 143, "lowest_plasma_frequency_eV": 1.06, "highest_plasma_frequency_eV": 1.31, "resistivity_times_mean_free_path_along_best_axis_1e-16_ohm_m2": 130, "resistivity_times_mean_free_path_along_worst_axis_1e-16_ohm_m2": 181}, "ground_state": {"method": "r²SCAN", "program": "dft", "energy_above_hull_meV_per_atom": 7, "magnetic_order": "none"}, "notes_on_the_results": {"notes": ["The plasma frequency is 1.31 eV in the ab plane and 1.06 along c, with a root mean square of 1.23. On their own k-mesh, these sums have 0.051 states per eV and atom at the Fermi level.", "The resistivity times λ is 130 × 10⁻¹⁶ Ω m² in the ab plane and 181 along c, with a harmonic mean of 143.", "In this method it has few carriers, whose number rests on a slight overlap of the bands, so these figures are only rough.", "The remaining notes are on the crystal's structure and ground state.", "The crystal lies 7 meV per atom above another structure of this formula, one from OQMD in space group P6_3/mmc."]}, "run_times": {"this_property": ["r²SCAN single point with band energies, 4 runs (4 atoms, 864 k-points): from 8 s (bands at 320 k-points) to 11 s (bands at 396 k-points) on 4 vCPUs (Intel Xeon), summing to 38 s.", "r²SCAN single point with band energies (4 atoms, 864 k-points, bands at 826 k-points): 5 s on 16 vCPUs (AMD EPYC).", "BoltzTraP2, band interpolation and Boltzmann transport, 3 runs (4 atoms, 3 bands): from 3 s (132 irreducible k-points) to 5 s (826 irreducible k-points) on 4 vCPUs (Intel Xeon), summing to 11 s.", "Together these used 4.6 vCPU-minutes."]}}